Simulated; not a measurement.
{"formula": "BaRh2In2", "space_group": "P4/nmm", "property": "orbital make-up of the electronic states", "method": {"name": "r²SCAN, with Löwdin's projections of the states", "program": "our DFT code", "known_error": "In our tests on 61 crystals, our DFT code and VASP agreed within 0.05 eV on a centre and 1 point on a share nine times in ten, but another choice of orbitals often changes a share by 10 to 60% of itself, and typically moves a centre by 0.1 eV, or by 0.3 for an early metal's d and 0.7 for a metal's p."}, "notes": ["Our DFT code projects the states on free atoms' orbitals, made orthogonal by Löwdin's method, and our own script averages over energy, so counts and shares are approximate.", "A shell's centre is the mean energy of the middle 80% of its filled states, over all its element's atoms, and its marks are the means around their 10% and 90% points. Its count includes its share of the bonds, so a formally empty shell has one too.", "Energies are from the Fermi level, and states are counted down to −12 eV, or −17 for Ba 5p, In 5s and In 5p. A shell may have gaps between its marks, so its centre is a mean and needn't be a level. Weight in a distant band can pull a mark far out, and the centre too.", "Densities of states are of both spins, and are converged to about 5%, except beside narrow peaks and in dips. Those at the Fermi level are averaged over about 0.1 eV, so beside a steep edge they take in its tail.", "The rest of the states lies in shells that aren't named, such as most elements' outer s, or in no orbital, as between the atoms. Most metals' empty p shells aren't projected on, so their neighbours' counts and shares take in part of that weight.", "The empty d shell of Ba is projected on for the shares, and not for the counts.", "The d shell of Ba is wide enough to take in part of the neighbours' states, so its weight at the Fermi level can be too high.", "These states are calculated without spin–orbit coupling, which would split Ba 5p and In 5p."], "caution": "The crystal's structure or ground state is in some doubt; see the notes after the results.", "structure": {"origin_choice": 2, "cell": {"a": 4.701, "c": 10.686}, "sites": [["Ba", "2c", 0.25, 0.25, 0.2328], ["Rh", "2a", 0.75, 0.25, 0], ["Rh", "2c", 0.25, 0.25, 0.6232], ["In", "2b", 0.75, 0.25, 0.5], ["In", "2c", 0.25, 0.25, 0.8789]], "relaxed_in": "r²SCAN", "starting_structure": "a calculated one from the Open Quantum Materials Database"}, "values": {"filled_shells": {"Ba 5p": {"electrons_per_atom": 5.9, "centre_eV": -13.33, "lower_mark_eV": -13.5, "upper_mark_eV": -12.6}, "Rh 4d": {"electrons_per_atom": 8.6, "centre_eV": -1.82, "lower_mark_eV": -3.1, "upper_mark_eV": -1.0}, "In 5s": {"electrons_per_atom": 1.3, "centre_eV": -5.67, "lower_mark_eV": -7.1, "upper_mark_eV": -2.3}, "In 5p": {"electrons_per_atom": 2.0, "centre_eV": -2.54, "lower_mark_eV": -6.5, "upper_mark_eV": -0.6}}, "states_at_the_fermi_level_per_eV_per_atom": 0.45, "mean_states_per_eV_per_atom_in_ranges_from_the_fermi_level": {"−1.5 to 0 eV": 1.15, "−0.3 to 0 eV": 0.41, "0 to 0.3 eV": 0.47, "0 to 1.5 eV": 0.58}, "shares_at_the_fermi_level_percent": {"Rh 4d": 36, "In 5p": 36, "Ba 5d": 15, "In 5s": 6, "the rest": 8}, "states_at_the_fermi_level_per_eV_per_atom_of_its_element": {"Ba 5d": 0.33, "Rh 4d": 0.4, "In 5s": 0.067, "In 5p": 0.4}}, "ground_state": {"method": "r²SCAN", "program": "our DFT code", "energy_above_hull_meV_per_atom": 28, "magnetic_order": "none"}, "notes_on_the_results": {"notes": ["Within 1.5 eV of the Fermi level the density of states, per eV and atom and averaged over about 0.1 eV, is highest (3.56) at −1.45 eV. It stays above half of that from −1.63 to −1.18 eV, which reaches beyond those 1.5 eV. Within 1.5 eV of the Fermi level it is lowest (0.38) at −0.50 eV.", "The remaining notes are on the crystal's structure and ground state.", "Another structure of this formula, one from Alexandria in space group Fddd, lies 18 meV per atom below the crystal."]}, "run_times": {"this_property": ["Our DFT code, r²SCAN single point with density of states, 2 runs (10 atoms, 256 k-points, 1,176-point k-mesh for the density of states): 38 to 50 s each on 16 vCPUs (Intel Xeon).", "Of these, the runs added for the analysis of the shells (methods run: r²SCAN) used 13 vCPU-minutes.", "Of these, the runs added for the analysis of the Fermi level (methods run: r²SCAN) used 10 vCPU-minutes.", "A calculation may also rest on runs that weren't added for it."]}}